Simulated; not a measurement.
{"layers_of": "CH2CHCH2", "formula": "C3H5", "series": "Only the coverage changes.", "face": "Co(0001)", "about": "Part of a network of reactions for the thermal atomic layer deposition of Co on itself. The slab was cut from the crystal at rev-vdW-DF2's lattice (a = 2.478, c = 4.003 Å), and is 6.0 Å thick, with its lowest 50% of atoms held. It's a magnet in rev-vdW-DF2, with up to 1.7 μB on an atom, and the learned potentials that proposed its structures take no spin. In rev-vdW-DF2's tests of this slab with Cl, CO and an adatom, a finer k-mesh than the energies' moved an energy of adsorption by up to 0.02 eV (1.2%), a wider cell (where the site was the same) by 0.01 eV (0.7%), and more held layers by 0.02 eV (0.9%), where the percentages are of those energies' mean size. r²SCAN+rVV10 makes the clean slab a stronger magnet than rev-vdW-DF2 does (1.80 μB an atom against 1.67), and can stand apart on it: counted from CH₄ and H₂, it puts a C atom 0.67 eV higher, against at most 0.13 on the pure metals without spin.", "method": "Plane-wave PAW DFT in our DFT code. rev-vdW-DF2 made the structures and vibrations, from starts that learned potentials proposed, and r²SCAN+rVV10, optB88-vdW and RPBE are single points on those structures. optB88-vdW is close kin to rev-vdW-DF2, so their agreement shows little. RPBE has no dispersion, so it binds large fragments too weakly, to the slab and to each other. A star marks what is adsorbed. Energies are electronic, with no zero-point energy unless they say so. PET-MAD ran with D3 dispersion. The slab is Co64, with its lowest 32 atoms held, in a cell of 0.85 nm² by 25 Å, with a dipole correction. Its k-mesh is 2×2 shifted for structures and 3×3 shifted for energies, which are extrapolated from a Gaussian smearing of 0.2 eV. Each energy had a search for lower electronic states. rev-vdW-DF2's also tested for a magnet, and the other methods have spin only where it found one. Each layer is the lowest that was found with every copy whole and touching the slab, and with no atom of the slab over about 1.8 Å from its site. It has to repeat with the cell, so an order that doesn't fit is missed. Copies may not come within bonding distance, of about 1.25 single bonds, except by metal, Si or B atoms, or as bare P. Nothing here tests a layer against breaking up, or against a compound of the film.", "known_errors": ["Against 9 binding energies of H, O and small molecules on Ru, Rh and Ir, derived from measurements, the mean absolute error was 0.33 eV (29% of the mean size) in rev-vdW-DF2, 0.49 (43%) in r²SCAN+rVV10, 0.33 (29%) in optB88-vdW and 0.29 (25%) in RPBE. In rev-vdW-DF2, all of them were too strong. RPBE's error is mostly that of NH₃ and two alkanes, which it binds too weakly or not at all. In rev-vdW-DF2, 7 differences between them of over 0.2 eV (0.61 on average) were 25% off, and 100% had the right sign. So rev-vdW-DF2 missed our pass mark (0.2 eV and 25%, with differences under 50% off and 85% right in sign). Trends between faces are barely tested. No measured case had a halogen, a precursor or a large ligand, or was on Mo or a compound.", "Against the 7 densest layers seen in vacuum on Ru and Rh, the mean absolute error was 0.10 of a layer (17% of the mean size) in rev-vdW-DF2, 0.14 (23%) in r²SCAN+rVV10, 0.10 (17%) in optB88-vdW and 0.08 (14%) in RPBE. Ours end where one more molecule binds by under 30 kT, partly at assumed temperatures, and Cl's and Br's were 56% and 31% too dense in rev-vdW-DF2, though slow sticking may limit the measured ones. Against 2 measured falls of binding with coverage on Ru, the mean absolute error was 0.18 eV (41% of the mean size) in rev-vdW-DF2, 0.15 (34%) in r²SCAN+rVV10, 0.18 (40%) in optB88-vdW and 0.07 (16%) in RPBE. So rev-vdW-DF2 met our pass mark (20% in the layers, and 0.2 eV and 50% in the falls). No measured case was of a large ligand, or on Mo or a compound.", "For 42 random fragments and faces, a search twice as long from another seed differed by 0.010 eV a copy on average over 216 counts (4% of their mean change with coverage), and 0.24 at worst, where no atom of the slab had moved by over 0.8 Å. Where one had, it was 0.037 eV a copy on average over 69 counts (11% of their mean change with coverage), and 0.23 at worst.", "In 54 random cases with no spin in the narrower cells, VASP's r²SCAN+rVV10 gave the changes in a copy's mean energy with coverage within 0.011 eV of this program's on average (2.4% of their mean size), and 0.05 eV at worst."], "search": "At each count the learned potential PET-MAD began 80 to 96 relaxations, of ordered and random arrangements and of changes to the lowest. Another learned potential also ranked the lowest, with short anneals. DFT relaxed up to 5 of each count, and a lower one may exist.", "reaction": "3 CH4(g) → CH2CHCH2* + 3.5 H2(g)", "how_to_read": "A further copy's energy is the mean for those added since the row before. Structures have z from the clean slab's highest atom, and leave out H. Distances between copies leave out H.", "clean_face_in_rev-vdW-DF2": {"sides_Å": [[9.91, 0.0], [-4.96, 8.58]], "repeats_of_its_smallest_cell": 16, "work_function_eV": 5.21, "highest_atoms_Å": "Co 0.00 1.43 -1.94; Co -1.24 3.57 -1.94; Co -2.48 5.72 -1.94; Co -3.72 7.87 -1.94; Co 2.48 1.43 -1.94; Co 1.24 3.57 -1.94; Co 0.00 5.72 -1.94; Co -1.24 7.87 -1.94; Co 4.96 1.43 -1.94; Co 3.72 3.57 -1.94; Co 2.48 5.72 -1.94; Co 1.24 7.87 -1.94; Co 7.44 1.43 -1.94; Co 6.20 3.58 -1.94; Co 4.96 5.72 -1.94; Co 3.72 7.87 -1.94; Co 1.24 0.71 0.00; Co 0.00 2.86 0.00; Co -1.24 5.01 0.00; Co -2.48 7.15 0.00; Co 3.72 0.72 0.00; Co 2.47 2.86 0.00; Co 1.24 5.01 0.00; Co 0.00 7.15 0.00; Co 6.19 0.71 0.00; Co 4.95 2.86 0.00; Co 3.72 5.01 0.00; Co 2.48 7.15 0.00; Co 8.67 0.71 0.00; Co 7.43 2.86 0.00; Co 6.19 5.01 0.00; Co 4.95 7.15 0.00"}, "layers": [{"copies": 1, "per_nm²": 1.2, "each_further_copy_eV": {"rev-vdW-DF2": 1.89, "r²SCAN+rVV10": 1.91, "optB88-vdW": 2.03, "RPBE": 3.33, "range": "1.44 eV, 63% of their mean size (0.14 eV without RPBE)", "signs": "agree"}, "in_rev-vdW-DF2": {"copies_by_their_bonds": {"C to 1 Co; C to 3 Co (×2)": 1}, "bonds_to_the_slab_Å": {"C–Co": "1.97 to 2.24"}, "mean_bader_charge_e": -0.52, "work_function_eV": 4.36, "moment_of_the_cell_μB": {"clean": 106.89, "with_it": 105.81}, "largest_move_of_a_slab_atom_Å": 0.11, "structure_Å": "C -1.28 7.85 1.73; C -0.08 7.10 2.07; C -0.02 5.69 1.73"}}, {"copies": 2, "per_nm²": 2.4, "each_further_copy_eV": {"rev-vdW-DF2": 2.07, "r²SCAN+rVV10": 2.39, "optB88-vdW": 2.21, "RPBE": 3.64, "range": "1.57 eV, 61% of their mean size (0.32 eV without RPBE)", "signs": "agree"}, "mean_of_all_copies_eV": {"rev-vdW-DF2": 1.98, "r²SCAN+rVV10": 2.15, "optB88-vdW": 2.12, "RPBE": 3.49}, "in_rev-vdW-DF2": {"copies_by_their_bonds": {"C to 1 Co; C to 3 Co (×2)": 2}, "bonds_to_the_slab_Å": {"C–Co": "1.97 to 2.26"}, "to_the_nearest_other_copy_Å": "3.89", "mean_bader_charge_e": -0.58, "work_function_eV": 3.8, "moment_of_the_cell_μB": {"clean": 106.89, "with_it": 104.59}, "largest_move_of_a_slab_atom_Å": 0.11, "structure_Å": "C 4.91 1.41 1.73; C 4.85 2.82 2.07; C 3.66 3.57 1.72; C -1.19 2.17 1.72; C -1.14 0.75 2.05; C 0.06 0.00 1.70"}}, {"copies": 3, "per_nm²": 3.5, "each_further_copy_eV": {"rev-vdW-DF2": 2.17, "r²SCAN+rVV10": 2.11, "optB88-vdW": 2.26, "RPBE": 3.72, "range": "1.61 eV, 63% of their mean size (0.15 eV without RPBE)", "signs": "agree"}, "mean_of_all_copies_eV": {"rev-vdW-DF2": 2.04, "r²SCAN+rVV10": 2.14, "optB88-vdW": 2.17, "RPBE": 3.56}, "in_rev-vdW-DF2": {"copies_by_their_bonds": {"C to 1 Co; C to 3 Co (×2)": 3}, "bonds_to_the_slab_Å": {"C–Co": "1.96 to 2.26"}, "to_the_nearest_other_copy_Å": "3.94 to 3.95", "mean_bader_charge_e": -0.62, "work_function_eV": 3.44, "moment_of_the_cell_μB": {"clean": 106.89, "with_it": 103.88}, "largest_move_of_a_slab_atom_Å": 0.12, "structure_Å": "C 3.69 3.57 1.73; C 4.88 2.80 2.07; C 4.91 1.39 1.73; C 0.01 5.76 1.73; C -1.24 5.11 2.07; C -2.48 5.78 1.73; C 8.70 -0.74 1.72; C 8.77 0.67 2.07; C 9.98 1.40 1.72"}}, {"copies": 4, "per_nm²": 4.7, "each_further_copy_eV": {"rev-vdW-DF2": 3.81, "r²SCAN+rVV10": 4.82, "optB88-vdW": 3.76, "RPBE": 5.73, "range": "1.97 eV, 43% of their mean size (1.06 eV without RPBE)", "signs": "agree"}, "mean_of_all_copies_eV": {"rev-vdW-DF2": 2.49, "r²SCAN+rVV10": 2.81, "optB88-vdW": 2.57, "RPBE": 4.11}, "in_rev-vdW-DF2": {"copies_by_their_bonds": {"C to 1 Co (×2); C to 2 Co": 2, "C to 1 Co; C to 2 Co; C to 3 Co": 1, "C to 1 Co; C to 3 Co (×2)": 1}, "bonds_to_the_slab_Å": {"C–Co": "1.97 to 2.32"}, "to_the_nearest_other_copy_Å": "3.00 to 3.25", "mean_bader_charge_e": -0.52, "work_function_eV": 3.63, "moment_of_the_cell_μB": {"clean": 106.89, "with_it": 102.2}, "largest_move_of_a_slab_atom_Å": 0.15, "structure_Å": "C 1.10 6.69 1.77; C 2.35 7.33 2.09; C 2.52 8.70 1.69; C 3.51 4.54 2.04; C 3.64 3.11 1.86; C 4.83 2.39 2.14; C 0.27 2.98 2.12; C -0.89 3.79 1.87; C -2.24 3.31 2.02; C -2.56 8.59 1.71; C -2.62 7.19 2.05; C -3.81 6.47 1.68"}}, {"copies": 5, "per_nm²": 5.9, "each_further_copy_eV": {"rev-vdW-DF2": 4.53, "r²SCAN+rVV10": 4.49, "optB88-vdW": 4.27, "RPBE": 5.19, "range": "0.92 eV, 20% of their mean size (0.26 eV without RPBE)", "signs": "agree"}, "mean_of_all_copies_eV": {"rev-vdW-DF2": 2.89, "r²SCAN+rVV10": 3.14, "optB88-vdW": 2.91, "RPBE": 4.32}, "in_rev-vdW-DF2": {"copies_by_their_bonds": {"C to 3 Co": 2, "C to 2 Co; H to 1 Co": 1, "C to 1 Co (×3)": 1, "C to 1 Co; C to 3 Co (×2)": 1}, "bonds_to_the_slab_Å": {"C–Co": "1.99 to 2.35", "H–Co": "1.75"}, "to_the_nearest_other_copy_Å": "3.06 to 3.31", "mean_bader_charge_e": -0.43, "work_function_eV": 3.89, "moment_of_the_cell_μB": {"clean": 106.89, "with_it": 103.91}, "largest_move_of_a_slab_atom_Å": 0.25, "structure_Å": "C 1.28 1.88 4.27; C 1.96 1.77 3.11; C 1.55 2.33 1.80; C -0.95 4.95 2.13; C -1.13 6.35 1.90; C -2.40 7.02 2.06; C 7.74 0.26 3.52; C 8.67 0.69 2.65; C 9.58 -0.07 1.76; C 4.17 5.65 3.74; C 3.21 5.19 2.90; C 2.53 5.80 1.73; C 6.17 3.42 1.71; C 5.06 2.58 2.04; C 5.08 1.19 1.65"}}], "denser_layers": "With 6 copies DFT's relaxations left no such layer: a copy rose out of contact with the slab (2 starts). So the last row is where the search ended, and a real layer may saturate before or after it.", "whether_the_methods_agree_on_further_copies": {"margin_eV": 0.05, "on_each_member's_sign": {"agree": 5, "disagree": 0}, "on_each_pair's_order": {"agree": 8, "disagree": 2}}, "doubts": ["Some of these results are doubtful; see the notes after them."], "notes_on_the_results": {"doubts": ["The layer of 2 changes the cell's moment by -2.3 μB in rev-vdW-DF2, but by -0.0 in r²SCAN+rVV10, so their magnetic states may differ.", "The layer of 3 changes the cell's moment by -3.0 μB in rev-vdW-DF2, but by -0.1 in r²SCAN+rVV10, so their magnetic states may differ.", "The layer of 4 changes the cell's moment by -4.7 μB in rev-vdW-DF2, but by -1.1 in r²SCAN+rVV10, so their magnetic states may differ.", "The layer of 5 changes the cell's moment by -3.0 μB in rev-vdW-DF2, but by +0.0 in r²SCAN+rVV10, so their magnetic states may differ."]}, "run_times": ["a search for a fragment's layers with the learned potential PET-MAD (112 atoms): 1,671 s on 16 vCPUs (Intel Xeon).", "anneals by molecular dynamics, and relaxations with a learned potential, and not DFT, 6 runs (72 to 112 atoms): 86 to 130 s each on one shared H100.", "relaxations with a learned potential, and not DFT, 6 runs (72 to 112 atoms): 1 to 2 s each on one shared H100.", "rev-vdW-DF2 relaxation of a slab in our DFT code, 25 runs (64 to 112 atoms): 82 to 1,214 s each on 16 vCPUs (AMD EPYC, Intel Xeon).", "rev-vdW-DF2 single point on a slab in our DFT code, with a search for lower electronic states, 6 runs (64 to 96 atoms): 125 to 431 s each on 16 vCPUs (AMD EPYC, Intel Xeon).", "r²SCAN+rVV10 single point on a slab in our DFT code, with a search for lower electronic states, 5 runs (64 to 96 atoms): 301 to 971 s each on 16 vCPUs (AMD EPYC, Intel Xeon).", "optB88-vdW single point on a slab in our DFT code, with a search for lower electronic states, 5 runs (64 to 96 atoms): 136 to 379 s each on 16 vCPUs (AMD EPYC, Intel Xeon).", "RPBE single point on a slab in our DFT code, with a search for lower electronic states, 5 runs (64 to 96 atoms): 103 to 254 s each on 16 vCPUs (AMD EPYC).", "rev-vdW-DF2 single point on a slab in our DFT code, with a search for lower electronic states (104 atoms): 136 s on 32 vCPUs (Intel Xeon).", "r²SCAN+rVV10 single point on a slab in our DFT code, with a search for lower electronic states (104 atoms): 255 s on 32 vCPUs (Intel Xeon).", "optB88-vdW single point on a slab in our DFT code, with a search for lower electronic states (104 atoms): 147 s on 32 vCPUs (Intel Xeon).", "RPBE single point on a slab in our DFT code, with a search for lower electronic states (104 atoms): 349 s on 32 vCPUs (Intel Xeon)."]}